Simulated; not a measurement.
{"formula": "CdCN2", "space_group": "R-3m", "property": "point defect", "of": {"defect": "Co on Cd's site"}, "method": {"name": "HSE06 supercell at one k-point, with the atoms held where r²SCAN left them after a search in PBEsol, and corrected for its size", "program": "VASP 6.6.1, with our DFT code for the band gap and the permittivities, and pydefect 0.10.1 for the correction", "known_error": "Twelve levels of V to Ni in five semiconductors, none an oxide or halide, lay 0.2 eV too near the valence band on average and up to 0.75."}, "notes": ["Charges from +3 to −1 were calculated, in a supercell of 64 atoms whose images lie 9.5 Å apart. There, at one mean-value k-point, away from Γ, VASP relaxed 20 defect structures with PBEsol, and then, with r²SCAN, the best at each charge that the defect held. A relaxation stops, often at its first step in the second functional, once it is predicted to gain under 4 meV more in the first or 8 meV in the second, and that gain is counted. One that runs out of steps may have up to 50 meV left. The size correction (after Kumagai and Oba) uses a static permittivity of 8.1 to 16.9 by axis.", "Where Co has a partly filled d or f shell, its levels are less sure, since its structures and spins are r²SCAN's, and a hybrid too can misplace such a shell.", "The remaining notes are on the crystal's structure and ground state.", "The gap in r²SCAN is typically 20 to 30% too narrow, by our tests."], "caution": "Some of these results are doubtful; see the notes after them.", "values": {"host_band_gap_eV": 3.63, "stable_charges": [1, 0, -1], "transition_levels": [{"charges": "+1/0", "above_valence_band_eV": 0.12, "below_conduction_band_eV": 3.51}, {"charges": "0/-1", "above_valence_band_eV": 3.31, "below_conduction_band_eV": 0.32}]}, "structure": {"cell": {"a": 3.547, "c": 14.549}, "sites": [["Cd", "3a", 0, 0, 0], ["C", "3b", 0, 0, 0.5], ["N", "6c", 0, 0, 0.4156]], "relaxed_in": "r²SCAN", "starting_structure": "a measured one from the Crystallography Open Database"}, "ground_state": {"method": "r²SCAN", "program": "our DFT code", "energy_above_hull_meV_per_atom": 0, "magnetic_order": "none"}, "notes_on_the_results": {"notes": ["VASP then ran HSE06 on three of the defect's structures and on the perfect cell, with the atoms held. Those are the states that were stable in r²SCAN or might become so, and the hybrid hasn't tested any other charge. The valence-band top is the perfect cell's highest level, moved by r²SCAN's step from its k-point to the true top, and the gap of 3.6 eV is HSE06's by our DFT code.", "As the Fermi level rises through the gap, the defect's charge goes from +1 to 0, then −1. (+1/0) lies 0.12 eV above the valence-band top and 3.51 eV below the conduction-band bottom. (0/−1) lies 3.31 eV above the valence-band top and 0.32 eV below the conduction-band bottom.", "Counting from the valence-band top, the study from r²SCAN's energies, in the same gap, has (+1/0) at 0.89 eV; (0/−1) at 2.88 eV.", "At a charge of +1, it has 6 N at 2.04 Å, where Cd had 6 N at 2.37 Å. At a charge of 0, with three unpaired electrons and 93% of the atoms' spin on one Co, it has 6 N at 2.21 Å, where Cd had 6 N at 2.37 Å. At a charge of −1, with two unpaired electrons and 96% of the atoms' spin on one Co, it has 6 N at 2.27 Å, where Cd had 6 N at 2.37 Å.", "Places off the site weren't searched at a charge of +1, and so small an ion may lie lower at one. Only the nearest neighbours are listed, so longer bonds may be left out.", "HSE06 often makes so wide a gap too narrow, by a few tenths of an eV or, in the widest, by over 2 eV, so levels may lie further from one edge or both than is given, and one just inside the true gap may be missed."]}, "run_times": {"this_property": ["Our DFT code, r²SCAN single point (4 atoms, 196 k-points): 4 s on 4 vCPUs (AMD EPYC).", "Our DFT code, HSE06 single point with band energies (4 atoms, 196 k-points, bands at 2 k-points): 13 s on 16 vCPUs (AMD EPYC).", "Our DFT code, r²SCAN single point with band energies (4 atoms, 320 k-points, bands at 4 k-points): 4 s on 4 vCPUs (AMD EPYC).", "Our DFT code, r²SCAN DFPT Γ-point phonons, permittivity and Born charges with their ground state (4 atoms, 320 k-points, further k-points of its own for the field's response): 14 s on 4 vCPUs (AMD EPYC).", "pydefect, finite-size charge corrections, 24 runs: 2 to 3 s each on 4 vCPUs, summing to 64 s.", "Its runs, timed or not, include those on the perfect crystal, and the semilocal search for the defect's structures."]}}